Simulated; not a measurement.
{"formula": "LaRh5Sn2", "space_group": "Immm", "property": "orbital make-up of the electronic states", "method": {"name": "r²SCAN, with Löwdin's projections of the states", "program": "our DFT code", "known_error": "In our tests on 61 crystals, our DFT code and VASP agreed within 0.05 eV on a centre and 1 point on a share nine times in ten, but another choice of orbitals often changes a share by 10 to 60% of itself, and typically moves a centre by 0.1 eV, or by 0.3 for an early metal's d and 0.7 for a metal's p."}, "notes": ["Our DFT code projects the states on free atoms' orbitals, made orthogonal by Löwdin's method, and our own script averages over energy, so counts and shares are approximate.", "A shell's centre is the mean energy of the middle 80% of its filled states, over all its element's atoms, and its marks are the means around their 10% and 90% points. Its count includes its share of the bonds, so a formally empty shell has one too.", "Energies are from the Fermi level, and states are counted down to −12 eV, or −17 for La 5d, Sn 5s and Sn 5p. A shell may have gaps between its marks, so its centre is a mean and needn't be a level. Weight in a distant band can pull a mark far out, and the centre too.", "Densities of states are of both spins, and are converged to about 5%, except beside narrow peaks and in dips. Those at the Fermi level are averaged over about 0.1 eV, so beside a steep edge they take in its tail.", "The rest of the states lies in shells that aren't named, such as most elements' outer s, or in no orbital, as between the atoms. Most metals' empty p shells aren't projected on, so their neighbours' counts and shares take in part of that weight.", "The d shell of La is wide enough to take in part of the neighbours' states, so its weight in the filled states and at the Fermi level can be too high.", "The f shell of La is empty in the free atom, so its count is mixed in from other states, and its weight in the filled states and at the Fermi level depends much on the projection.", "These states are calculated without spin–orbit coupling, which would split Sn 5p.", "The remaining notes are on the crystal's structure and ground state.", "The magnetic orders were compared without spin–orbit coupling, which is strong on Rh, and can change which is lowest."], "caution": "The crystal's structure or ground state is in some doubt; see the notes after the results.", "values": {"filled_shells": {"La 5d": {"electrons_per_atom": 2.0, "centre_eV": -2.38, "lower_mark_eV": -5.5, "upper_mark_eV": -0.6}, "La 4f": {"electrons_per_atom": 0.2, "centre_eV": -1.64, "lower_mark_eV": -3.7, "upper_mark_eV": -0.3}, "Rh 4d": {"electrons_per_atom": 8.4, "centre_eV": -2.28, "lower_mark_eV": -4.2, "upper_mark_eV": -0.6}, "Sn 5s": {"electrons_per_atom": 1.3, "centre_eV": -8.13, "lower_mark_eV": -9.2, "upper_mark_eV": -3.7}, "Sn 5p": {"electrons_per_atom": 2.5, "centre_eV": -3.57, "lower_mark_eV": -5.2, "upper_mark_eV": -1.2}}, "states_at_the_fermi_level_per_eV_per_atom": 0.67, "mean_states_per_eV_per_atom_in_ranges_from_the_fermi_level": {"−1.5 to 0 eV": 1.29, "−0.3 to 0 eV": 0.86, "0 to 0.3 eV": 0.73, "0 to 1.5 eV": 0.57}, "shares_at_the_fermi_level_percent": {"Rh 4d": 75, "Sn 5p": 9, "La 5d": 6, "Sn 5s": 2, "La 4f": 1, "the rest": 7}, "states_at_the_fermi_level_per_eV_per_atom_of_its_element": {"La 5d": 0.31, "La 4f": 0.074, "Rh 4d": 0.8, "Sn 5s": 0.057, "Sn 5p": 0.25}}, "structure": {"cell": {"a": 3.992, "b": 6.924, "c": 10.879}, "sites": [["La", "2a", 0, 0, 0], ["Rh", "2d", 0.5, 0, 0.5], ["Rh", "8l", 0, 0.197, 0.3741], ["Sn", "4j", 0.5, 0, 0.2623]], "relaxed_in": "r²SCAN", "starting_structure": "a calculated one from the Alexandria database"}, "ground_state": {"method": "r²SCAN", "program": "our DFT code", "energy_above_hull_meV_per_atom": 137, "magnetic_order": "antiferromagnetic"}, "notes_on_the_results": {"notes": ["Within 1.5 eV of the Fermi level the density of states, per eV and atom and averaged over about 0.1 eV, is highest (1.60) at the lower end of that range. Within 1.5 eV of the Fermi level it is lowest (0.38) at +0.75 eV.", "The remaining notes are on the crystal's structure and ground state.", "DFT often gives a metal weak moments that the real one lacks, so this one's may not be real."]}, "run_times": {"this_property": ["Our DFT code, r²SCAN single point with density of states (16 atoms, 180 k-points, 1,020-point k-mesh for the density of states, spin-polarised): 2.5 min on 16 vCPUs (Intel Xeon)."]}}